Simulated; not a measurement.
{"formula": "K2Pb2Te2S", "space_group": "C2/m", "property": "band gap", "method": {"name": "HSE06, without phonons or spin–orbit coupling, but for the values that name the coupling", "program": "dft", "known_error": "In our tests on 56 compounds of Tl, Pb or Bi, HSE06 without spin–orbit coupling missed the measured gap by 0.5 eV on average, and was usually too wide."}, "notes": ["HSE06's band edges were sought on its k-mesh, at points where the ground state's bands lie at or near their edges, and where its own levels pointed to a narrower gap. So a place that symmetry doesn't fix is usually taken from those bands, and is only rough.", "The change that spin–orbit coupling makes to the gap is from HSE06 made self-consistent with it.", "The gap with the coupling is the one to compare with measurement.", "In our tests on 16 gaps under 4 eV, HSE06 with the coupling was 0.2 eV narrower than measured on average, and it can be 1 eV narrower in an ionic crystal.", "Coordinates of k are in the reciprocal axes of the conventional cell."], "structure": {"cell": {"a": 16.019, "b": 4.705, "c": 7.638, "beta": 116.41}, "sites": [["K", "4i", 0.4748, 0, 0.2445], ["Pb", "4i", 0.1906, 0, 0.2538], ["Te", "4i", 0.158, 0, 0.6189], ["S", "2a", 0, 0, 0]], "relaxed_in": "r²SCAN+rVV10", "starting_structure": "a calculated one from the Alexandria database"}, "values": {"band_gap_eV": 1.22, "gap_type": "indirect", "valence_top_at": "near k = (1, 0.11, 0)", "conduction_bottom_at": "zone-boundary point k = (0, 0, 0.5)", "least_direct_gap_eV": 1.54, "least_direct_gap_at": "zone-boundary point k = (1, 0, 0)", "band_gap_with_spin_orbit_eV": 0.71, "least_direct_gap_with_spin_orbit_eV": 1.08}, "ground_state": {"method": "r²SCAN+rVV10", "program": "dft", "energy_above_hull_meV_per_atom": 89, "band_gap_eV": 0.94, "band_gap_with_spin_orbit_eV": 0.51, "magnetic_order": "none"}, "run_times": {"this_property": ["HSE06 single point with band energies, 2 runs (7 atoms): 5 s (16 k-points, bands at 3 k-points) and 28 s (72 k-points, bands at 7 k-points) on 16 vCPUs.", "HSE06+SOC single point with band energies (7 atoms, 16 k-points, bands at 3 k-points): 26 s on 16 vCPUs (AMD EPYC).", "Together these used 16 vCPU-minutes."]}}